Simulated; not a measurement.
{"formula": "UMo5O16", "space_group": "P2", "property": "infrared spectrum", "method": {"name": "r²SCAN+U (U = 1 eV on uranium and 2.7 eV on Mo), from the harmonic vibrations at Γ and the Born charges, with those charges from Berry phases, and with the electronic permittivity in HSE06", "program": "dft", "known_error": "In our tests of r²SCAN on 200 measured infrared and Raman lines of 41 crystals, half of the frequencies were within 1.6% and nine in ten within 7%, soft ones worst, but no intensity was compared with a measurement; none of those tests was on a magnet."}, "notes": ["By symmetry, the optical modes are 30A + 33B, seen in both Raman and infrared spectra.", "Only a few kinds of bond are examined in naming a mode's motion, so it may also stretch others.", "The lines are at their harmonic, transverse frequencies. Stability away from Γ wasn't calculated. Intensities are areas, averaged over directions and for a mole of the formula as it's written. A relative one has the largest as 100. Brackets give the direction of the field that is absorbed. Only the main shares of the kinetic energy are given.", "The values leave out spin–orbit coupling.", "The remaining notes are on the crystal's structure and ground state.", "The ground state's moments on uranium are the spins alone, without the orbital moments that spin–orbit coupling brings. The real moments on uranium, and their order, may be quite different, or they may vanish.", "The gap in r²SCAN+U may be too narrow, but a U on Mo or W can also open a gap in a crystal that is really a metal.", "r²SCAN+U can choose the wrong magnetic order, or give one to a crystal that really has none."], "caution": "Some of these results are doubtful; see the notes after them.", "values": {"infrared_active_lines": 63, "strongest_line_cm-1": 610, "its_intensity_km_per_mol": 4174, "total_intensity_km_per_mol": 32147, "highest_polar_longitudinal_frequency_cm-1": 1023, "lines": [{"frequency_cm-1": 78, "symmetry": "A (∥ b)", "relative_intensity": 0, "raman_active": true, "kinetic_energy": "U 50%, Mo 32%, O 18%"}, {"frequency_cm-1": 90, "symmetry": "A (∥ b)", "relative_intensity": 0, "raman_active": true, "kinetic_energy": "Mo 69%, O 27%"}, {"frequency_cm-1": 93, "symmetry": "B (⊥ b)", "relative_intensity": 1, "raman_active": true, "kinetic_energy": "U 52%, Mo 33%, O 15%"}, {"frequency_cm-1": 96, "symmetry": "B (⊥ b)", "relative_intensity": 0, "raman_active": true, "kinetic_energy": "Mo 63%, O 30%"}, {"frequency_cm-1": 113, "symmetry": "B (⊥ b)", "relative_intensity": 0, "raman_active": true, "kinetic_energy": "U 46%, Mo 35%, O 19%"}, {"frequency_cm-1": 114, "symmetry": "A (∥ b)", "relative_intensity": 0, "raman_active": true, "kinetic_energy": "Mo 61%, O 25%"}, {"frequency_cm-1": 128, "symmetry": "B (⊥ b)", "relative_intensity": 0, "raman_active": true, "kinetic_energy": "Mo 55%, O 32%"}, {"frequency_cm-1": 138, "symmetry": "A (∥ b)", "relative_intensity": 0, "raman_active": true, "kinetic_energy": "Mo 58%, O 42%"}, {"frequency_cm-1": 164, "symmetry": "B (⊥ b)", "relative_intensity": 1, "raman_active": true, "kinetic_energy": "O 70%, Mo 25%"}, {"frequency_cm-1": 167, "symmetry": "A (∥ b)", "relative_intensity": 0, "raman_active": true, "kinetic_energy": "Mo 71%, O 28%"}, {"frequency_cm-1": 193, "symmetry": "B (⊥ b)", "relative_intensity": 2, "raman_active": true, "kinetic_energy": "O 50%, Mo 46%"}, {"frequency_cm-1": 198, "symmetry": "A (∥ b)", "relative_intensity": 0, "raman_active": true, "kinetic_energy": "O 63%, Mo 37%"}, {"frequency_cm-1": 208, "symmetry": "B (⊥ b)", "relative_intensity": 0, "raman_active": true, "kinetic_energy": "O 77%, Mo 22%"}, {"frequency_cm-1": 214, "symmetry": "A (∥ b)", "relative_intensity": 0, "raman_active": true, "kinetic_energy": "O 84%, Mo 16%"}, {"frequency_cm-1": 216, "symmetry": "B (⊥ b)", "relative_intensity": 0, "raman_active": true, "kinetic_energy": "O 82%, Mo 18%"}, {"frequency_cm-1": 223, "symmetry": "B (⊥ b)", "relative_intensity": 4, "raman_active": true, "kinetic_energy": "O 89%"}, {"frequency_cm-1": 228, "symmetry": "B (⊥ b)", "relative_intensity": 6, "raman_active": true, "kinetic_energy": "O 90%"}, {"frequency_cm-1": 239, "symmetry": "B (⊥ b)", "relative_intensity": 12, "raman_active": true, "kinetic_energy": "O 88%"}, {"frequency_cm-1": 241, "symmetry": "A (∥ b)", "relative_intensity": 0, "raman_active": true, "kinetic_energy": "O 90%"}, {"frequency_cm-1": 245, "symmetry": "B (⊥ b)", "relative_intensity": 5, "raman_active": true, "kinetic_energy": "O 91%"}, {"frequency_cm-1": 246, "symmetry": "B (⊥ b)", "relative_intensity": 0, "raman_active": true, "kinetic_energy": "O 90%"}, {"frequency_cm-1": 253, "symmetry": "A (∥ b)", "relative_intensity": 0, "raman_active": true, "kinetic_energy": "O 89%"}, {"frequency_cm-1": 261, "symmetry": "A (∥ b)", "relative_intensity": 0, "raman_active": true, "kinetic_energy": "O 87%"}, {"frequency_cm-1": 270, "symmetry": "A (∥ b)", "relative_intensity": 0, "raman_active": true, "kinetic_energy": "O 78%, Mo 22%"}, {"frequency_cm-1": 280, "symmetry": "B (⊥ b)", "relative_intensity": 6, "raman_active": true, "kinetic_energy": "O 80%, Mo 20%"}, {"frequency_cm-1": 282, "symmetry": "A (∥ b)", "relative_intensity": 0, "raman_active": true, "kinetic_energy": "O 86%"}, {"frequency_cm-1": 287, "symmetry": "B (⊥ b)", "relative_intensity": 2, "raman_active": true, "kinetic_energy": "O 78%, Mo 22%"}, {"frequency_cm-1": 298, "symmetry": "B (⊥ b)", "relative_intensity": 16, "raman_active": true, "kinetic_energy": "O 75%, Mo 23%"}, {"frequency_cm-1": 299, "symmetry": "A (∥ b)", "relative_intensity": 0, "raman_active": true, "kinetic_energy": "O 84%, Mo 16%"}, {"frequency_cm-1": 306, "symmetry": "B (⊥ b)", "relative_intensity": 0, "raman_active": true, "kinetic_energy": "O 93%"}, {"frequency_cm-1": 309, "symmetry": "B (⊥ b)", "relative_intensity": 11, "raman_active": true, "kinetic_energy": "O 88%"}, {"frequency_cm-1": 320, "symmetry": "A (∥ b)", "relative_intensity": 1, "raman_active": true, "kinetic_energy": "O 83%, Mo 17%"}, {"frequency_cm-1": 322, "symmetry": "B (⊥ b)", "relative_intensity": 6, "raman_active": true, "kinetic_energy": "O 75%, Mo 24%"}, {"frequency_cm-1": 326, "symmetry": "B (⊥ b)", "relative_intensity": 2, "raman_active": true, "kinetic_energy": "O 78%, Mo 21%"}, {"frequency_cm-1": 330, "symmetry": "A (∥ b)", "relative_intensity": 1, "raman_active": true, "kinetic_energy": "O 82%, Mo 18%"}, {"frequency_cm-1": 345, "symmetry": "B (⊥ b)", "relative_intensity": 2, "raman_active": true, "kinetic_energy": "O 76%, Mo 23%"}, {"frequency_cm-1": 345, "symmetry": "A (∥ b)", "relative_intensity": 5, "raman_active": true, "kinetic_energy": "O 90%"}, {"frequency_cm-1": 354, "symmetry": "A (∥ b)", "relative_intensity": 4, "raman_active": true, "kinetic_energy": "O 67%, Mo 33%"}, {"frequency_cm-1": 366, "symmetry": "B (⊥ b)", "relative_intensity": 27, "raman_active": true, "kinetic_energy": "O 61%, Mo 39%"}, {"frequency_cm-1": 377, "symmetry": "A (∥ b)", "relative_intensity": 9, "raman_active": true, "kinetic_energy": "O 82%, Mo 18%"}, {"frequency_cm-1": 398, "symmetry": "B (⊥ b)", "relative_intensity": 61, "raman_active": true, "kinetic_energy": "O 67%, Mo 33%"}, {"frequency_cm-1": 421, "symmetry": "B (⊥ b)", "relative_intensity": 17, "raman_active": true, "kinetic_energy": "O 56%, Mo 43%"}, {"frequency_cm-1": 442, "symmetry": "A (∥ b)", "relative_intensity": 71, "raman_active": true, "kinetic_energy": "O 95%"}, {"frequency_cm-1": 452, "symmetry": "B (⊥ b)", "relative_intensity": 70, "raman_active": true, "kinetic_energy": "O 74%, Mo 26%"}, {"frequency_cm-1": 460, "symmetry": "B (⊥ b)", "relative_intensity": 92, "raman_active": true, "kinetic_energy": "O 67%, Mo 33%", "motion": "stretches Mo–O"}, {"frequency_cm-1": 462, "symmetry": "A (∥ b)", "relative_intensity": 0, "raman_active": true, "kinetic_energy": "O 69%, Mo 31%"}, {"frequency_cm-1": 477, "symmetry": "A (∥ b)", "relative_intensity": 0, "raman_active": true, "kinetic_energy": "O 72%, Mo 28%"}, {"frequency_cm-1": 537, "symmetry": "A (∥ b)", "relative_intensity": 0, "raman_active": true, "kinetic_energy": "O 97%", "motion": "stretches Mo–O"}, {"frequency_cm-1": 570, "symmetry": "B (⊥ b)", "relative_intensity": 58, "raman_active": true, "kinetic_energy": "O 94%", "motion": "stretches Mo–O"}, {"frequency_cm-1": 583, "symmetry": "A (∥ b)", "relative_intensity": 0, "raman_active": true, "kinetic_energy": "O 86%"}, {"frequency_cm-1": 610, "symmetry": "B (⊥ b)", "relative_intensity": 100, "raman_active": true, "kinetic_energy": "O 97%", "motion": "stretches Mo–O"}, {"frequency_cm-1": 671, "symmetry": "A (∥ b)", "relative_intensity": 0, "raman_active": true, "kinetic_energy": "O 97%", "motion": "stretches Mo–O"}, {"frequency_cm-1": 698, "symmetry": "B (⊥ b)", "relative_intensity": 31, "raman_active": true, "kinetic_energy": "O 97%", "motion": "stretches Mo–O"}, {"frequency_cm-1": 716, "symmetry": "A (∥ b)", "relative_intensity": 0, "raman_active": true, "kinetic_energy": "O 94%", "motion": "stretches Mo–O"}, {"frequency_cm-1": 804, "symmetry": "A (∥ b)", "relative_intensity": 0, "raman_active": true, "kinetic_energy": "O 95%", "motion": "stretches Mo–O"}, {"frequency_cm-1": 809, "symmetry": "B (⊥ b)", "relative_intensity": 12, "raman_active": true, "kinetic_energy": "O 93%", "motion": "stretches Mo–O"}, {"frequency_cm-1": 827, "symmetry": "A (∥ b)", "relative_intensity": 30, "raman_active": true, "kinetic_energy": "O 95%", "motion": "stretches Mo–O"}, {"frequency_cm-1": 838, "symmetry": "B (⊥ b)", "relative_intensity": 2, "raman_active": true, "kinetic_energy": "O 94%", "motion": "stretches Mo–O"}, {"frequency_cm-1": 892, "symmetry": "A (∥ b)", "relative_intensity": 19, "raman_active": true, "kinetic_energy": "O 89%", "motion": "stretches Mo–O"}, {"frequency_cm-1": 904, "symmetry": "A (∥ b)", "relative_intensity": 28, "raman_active": true, "kinetic_energy": "O 90%", "motion": "stretches Mo–O"}, {"frequency_cm-1": 905, "symmetry": "B (⊥ b)", "relative_intensity": 0, "raman_active": true, "kinetic_energy": "O 91%", "motion": "stretches Mo–O"}, {"frequency_cm-1": 912, "symmetry": "B (⊥ b)", "relative_intensity": 0, "raman_active": true, "kinetic_energy": "O 89%", "motion": "stretches Mo–O"}, {"frequency_cm-1": 913, "symmetry": "A (∥ b)", "relative_intensity": 49, "raman_active": true, "kinetic_energy": "O 89%", "motion": "stretches Mo–O"}]}, "structure": {"cell": {"a": 7.201, "b": 4.122, "c": 9.889, "beta": 91.48}, "sites": [["U", "1a", 0, 0.002, 0], ["Mo", "1c", 0.5, 0.1079, 0], ["Mo", "2e", 0.2541, 0.1007, 0.3224], ["Mo", "2e", 0.2431, 0.9016, 0.6857], ["O", "1a", 0, 0.5019, 0], ["O", "1c", 0.5, 0.52, 0], ["O", "2e", 0.0062, 1.0015, 0.2472], ["O", "2e", 0.1905, 1.0106, 0.4948], ["O", "2e", 0.2525, 0.5141, 0.3173], ["O", "2e", 0.2407, 0.4908, 0.6813], ["O", "2e", 0.2876, 0.0204, 0.1213], ["O", "2e", 0.2873, -0.0001, 0.8774], ["O", "2e", 0.501, 0.0124, 0.3463]], "relaxed_in": "r²SCAN+U (U = 1 eV on uranium and 2.7 eV on Mo)", "starting_structure": "a measured one from the Crystallography Open Database"}, "ground_state": {"method": "r²SCAN+U", "program": "dft", "energy_above_hull_meV_per_atom": 0, "magnetic_order": "antiferromagnetic"}, "notes_on_the_results": {"notes": ["The field's k-mesh was a little too coarse. So HSE06's response is corrected by half of the change that PBEsol+U shows from that mesh to a converged one, since HSE06's electronic permittivity changed by about that share in our tests. Uncorrected, the mean electronic permittivity is 5.96. In our tests HSE06's electronic permittivity was 5% below the measured one in MnO, and 7 to 25% below PBEsol+U's in four oxides.", "The second strongest line, at 460 cm⁻¹, is 92% as strong as the strongest, so a small error could make them change places.", "The Born charges, as means over directions and each element's atoms, are 7.12 for U, 6.00 for Mo and −2.32 for O. A line's dipole needn't follow from the mean Born charges, since their principal values run from 5.05 to 7.65 for Mo and from −6.87 to −0.65 for O."]}, "run_times": {"this_property": ["r²SCAN+U finite-difference Γ-point phonons with their ground state (44 atoms, 48 k-points, spin-polarised): 4.4 h on 16 vCPUs (AMD EPYC).", "r²SCAN+U single point with Berry-phase polarisation, 67 runs (44 atoms, 5×5×5 k-mesh, spin-polarised): 6.8 to 35 min each on 32 vCPUs, summing to 18 h.", "HSE06 single point (44 atoms, 15 k-points, spin-polarised): 37 min on 16 vCPUs (Intel Xeon).", "HSE06 DFPT permittivity and Born charges with their ground state (44 atoms, 15 k-points, spin-polarised): 3.4 h on 32 vCPUs (Intel Xeon).", "PBEsol+U single point, 3 runs (44 atoms, spin-polarised): from 45 s to 91 s (both of those: 24 k-points) on 16 vCPUs, summing to 3.2 min.", "PBEsol+U search for the lowest filling of the orbitals (44 atoms, 6 k-points, spin-polarised, light settings): 13 min on 4 vCPUs (Intel Xeon).", "PBEsol+U single point with band energies, 2 runs (44 atoms, 75 k-points, spin-polarised): 5.1 min (bands at 37 k-points) and 6.7 min (bands at 59 k-points) on 16 vCPUs (Intel Xeon).", "PBEsol+U DFPT permittivity and Born charges with their ground state (44 atoms, 15 k-points, spin-polarised): 19 min on 16 vCPUs (Intel Xeon).", "PBEsol+U DFPT permittivity and Born charges with their ground state (44 atoms, 36 k-points, 192-point k-mesh for the field's response in a reduced basis, spin-polarised): 26 min on 32 vCPUs (Intel Xeon).", "Together these used 792 vCPU-hours."]}}